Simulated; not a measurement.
{"film": "amorphous SiO₂ of ordinary density, built by bond switching", "guest": "Re", "charge": "0", "method": "Plane-wave PAW DFT in our DFT code, at Γ, in fixed periodic cells with one added atom of the guest. Many starts were proposed by a learned potential, and r²SCAN found every structure here, with a cutoff of 330 eV, coarse grids and a held total spin. Energies are single points at those structures, with a free spin and the program's search for lower electronic states, in r²SCAN, r²SCAN+rVV10 and PBEsol at 570 eV, and in HSE06 and DD-PBE0 at 510 eV. (The cutoffs are smooth, and the program's warnings quote their upper ends, 10% higher.) Another method may prefer another site, spin or path than r²SCAN's. DD-PBE0 is PBE0 with 1/ε∞ of exact exchange, here 0.47. A full shell with a wide gap was tested for a magnetic state only in r²SCAN. There is no spin–orbit coupling, and no thermal or zero-point term. A cell's highest filled and lowest empty Kohn–Sham levels are given where they lie at the guest, shifted for its images, which can put them outside the gap.", "cells": "The film is modelled by 5 periodic cells, with no surface, which were chosen from 12 for a low energy and a wide gap. Each was built from chosen groups, with no dangling bond, by Wooten, Winer and Weaire's bond switching on our own rough springs, at a chosen 2.2 g/cm³, so its chemistry is assumed, and a deposited film has more defects. The learned potential PET-MAD-S 1.6 then relaxed each, with or without a brief anneal, and kept whichever of 50 or more local disturbances lowered it, and r²SCAN+rVV10 relaxed it to zero stress. This record uses 2 of them.", "check_against_measurements": "This film and charge haven't been checked. In the method's main check, which it missed, singly charged ions' barriers in SiO₂ and As₂Se₃ were about a quarter too low. Six looser comparisons were from 56% too low to 31% too high, and four disputed or doubtful measurements were missed by factors of 2 to 9.", "known_errors": "Cells' barriers scatter by a median 21% of their mean. A missed chain leaves a barrier too high, and a missed site too low. Searched twice as hard from another seed, 11 barriers under 2.8 eV moved by a mean of 7% (37% at worst). Higher ones are usually too high: 11 moved by a mean of 12% (39% at worst), mostly downwards. The RPA, at r²SCAN's structures, differed from 113 full shells' barriers by a mean of 4%, and VASP's r²SCAN from 14 barriers by 1%. In cells four times as large, 9 barriers at charge +1 moved by a mean of 1.4%, and 3 other saddles weren't found again. Real films have rarer and deeper traps, and other defects, than a few small cells do.", "film_alone": {"atoms_in_a_cell": {"Si": 36, "O": 72}, "density_g_per_cm3": 2.27, "r²SCAN_permittivity_at_Γ_as_a_median_of_three_cells": {"static": 3.81, "optical": 2.13}, "gap_at_Γ_eV": {"r²SCAN": 6.45, "r²SCAN+rVV10": 6.32, "PBEsol": 5.72, "HSE06": 7.55, "DD-PBE0": 10.63}}, "definitions": "A cell's barrier is the highest top on the lowest chain of hops found that takes the guest from its lowest site to a site at least 10 Å away, and counts from the lowest site. The search, in r²SCAN, pulled the guest from the low sites in many directions, ran elastic bands between some of them, converged the saddles that mattered, and relaxed to both sides of each. The other methods were run only at the first site and r²SCAN's one or two highest tops, so they can miss their own highest. It's that atom's own barrier, with no field and no other defect. The charge is the whole cell's, and the barrier has no correction for its images. The film's strain energy is that of its atoms as they stand, with the guest taken away, over the untouched film. Its lasting change compares the last site with the first, each emptied and relaxed. Two of the film's atoms count as bonded up to 0.33 Å over their covalent radii's sum, unless both are Si, Ge, B or P and they share two or more N, O or C neighbours. A bond is listed as broken or made only if their distance also changes by over 0.5 Å, and a metal's contacts with metals, Si or Ge aren't listed.", "this_charge's_mean_energy_over_the_stablest_at_mid-gap_eV": {"r²SCAN": 0.0, "HSE06": 0.26}, "mean_barrier_eV": {"r²SCAN": 2.72, "r²SCAN+rVV10": 2.69, "PBEsol": 2.58, "HSE06": 2.77, "DD-PBE0": 3.08}, "methods_spread_percent_of_r²SCAN's": 18, "methods_agree_on_the_cells'_order": false, "rates": {"about": "log₁₀ of the rate a second of such a move, from each method's mean barrier, with an assumed prefactor of 10¹³ a second, no field, and the film and the charge unchanged. An error of 0.2 eV is 1.5 powers of ten at 400 °C.", "100 °C": {"r²SCAN": -23.7, "r²SCAN+rVV10": -23.3, "PBEsol": -21.8, "HSE06": -24.4, "DD-PBE0": -28.6, "r²SCAN's_slowest_and_fastest_cells": [-24.0, -23.4]}, "400 °C": {"r²SCAN": -7.4, "r²SCAN+rVV10": -7.1, "PBEsol": -6.3, "HSE06": -7.7, "DD-PBE0": -10.1, "r²SCAN's_slowest_and_fastest_cells": [-7.5, -7.2]}}, "by_cell": {"cell 1": {"search": "8 paths that a learned potential proposed, 725 pulls (133 of them drawing together atoms of the film that had lost a bond) and 17 bands met 282 sites and 72 converged saddles, in 25,459 force calls, of which the last 4,250 gained little or nothing.", "barrier_eV": {"r²SCAN": 2.74, "r²SCAN+rVV10": 2.7, "PBEsol": 2.63, "HSE06": 2.83, "DD-PBE0": 3.01}, "r²SCAN": {"lowest_site": {"film's_bonds_changed": {"broken": {"Si–O": 2}}, "neighbours_Å": "O 1.69, O 2.27, Si 2.37, O 2.40, Si 2.40", "guest's_Bader_charge_e": 0.53, "cell's_moment_μB": 1.0, "guest's_Hirshfeld_moment_μB": 0.68, "highest_filled_level": {"over_the_film's_valence_edge_eV": 3.34, "share_on_the_guest": 0.56}, "lowest_empty_level": {"over_the_film's_valence_edge_eV": 4.89, "share_on_the_guest": 0.53}, "film's_strain_energy_eV": 10.67, "atoms_within_3.6_Å_of_the_guest_xyz": "O -1.08 -0.27 1.27; O -0.66 -0.42 -2.13; Si 0.30 2.34 0.19; O 1.68 0.26 -1.69; Si 1.98 -0.40 1.31; Si 0.80 -0.34 -2.94; O 3.06 -0.98 0.19; Si -2.18 0.29 -2.38; O -3.07 -0.18 -1.11; O -1.12 3.01 0.72; O 1.68 -1.55 2.41; Si 3.21 -0.13 -1.16; O 1.42 2.87 1.26; O 0.73 3.27 -1.12"}, "highest_top": {"distance_from_the_lowest_site_Å": 9.0, "film's_bonds_changed_since_then": {"broken": {"Si–O": 2}, "made": {"Si–O": 2}}, "neighbours_Å": "O 1.72, O 2.21, Si 2.35, Si 2.45, O 2.55", "guest's_Bader_charge_e": 0.69, "cell's_moment_μB": 1.0, "guest's_Hirshfeld_moment_μB": 0.68, "highest_filled_level": {"over_the_film's_valence_edge_eV": 3.48, "share_on_the_guest": 0.55}, "lowest_empty_level": {"over_the_film's_valence_edge_eV": 4.9, "share_on_the_guest": 0.53}, "film's_strain_energy_eV": 10.83, "atoms_within_3.6_Å_of_the_guest_xyz": "O -0.29 -0.11 -1.69; O 2.00 0.90 0.26; Si -0.40 -2.29 0.33; Si 1.89 -0.22 1.54; O -2.40 0.66 0.56; O 0.60 2.84 -0.68; O -1.98 -2.28 -0.18; Si 2.08 2.23 -0.68; O -1.45 0.81 2.82; Si -2.63 0.03 2.06; O 0.33 -3.42 -0.62; O 2.00 0.79 2.83; O -0.48 -3.09 1.76"}, "hops": [{"top_eV": 2.36, "neighbours_at_the_top_Å": "O 1.70, O 1.93, Si 2.42, Si 2.42, Si 2.87", "next_site_eV": 0.51, "neighbours_there_Å": "O 1.83, O 1.97, O 2.27, Si 2.40, Si 2.43", "guest_moves_Å": 0.6, "film's_largest_move_Å": 1.5, "lesser_sites_passed": 1}, {"top_eV": 2.34, "neighbours_at_the_top_Å": "O 1.87, O 2.08, Si 2.19", "next_site_eV": 0.81, "neighbours_there_Å": "O 1.67, Si 2.37, Si 2.44, O 2.47", "guest_moves_Å": 4.3, "film's_largest_move_Å": 1.8, "lesser_sites_passed": 13}, {"top_eV": 1.95, "neighbours_at_the_top_Å": "O 1.82, Si 2.36", "next_site_eV": 0.85, "neighbours_there_Å": "O 1.86, O 2.07, O 2.15, Si 2.38, Si 2.42", "guest_moves_Å": 3.3, "film's_largest_move_Å": 2.3, "lesser_sites_passed": 8}, {"top_eV": 2.41, "neighbours_at_the_top_Å": "O 1.74, O 2.01, O 2.35, Si 2.41, Si 2.48", "next_site_eV": 1.15, "neighbours_there_Å": "O 1.69, O 2.31, Si 2.36, Si 2.37, O 2.44", "guest_moves_Å": 0.9, "film's_largest_move_Å": 1.5, "lesser_sites_passed": 1}, {"top_eV": 2.74, "neighbours_at_the_top_Å": "O 1.72, O 2.21, Si 2.35, Si 2.45, O 2.55", "next_site_eV": 1.05, "neighbours_there_Å": "O 1.69, O 2.19, Si 2.35, Si 2.40", "guest_moves_Å": 3.5, "film's_largest_move_Å": 4.4, "lesser_sites_passed": 5}, {"top_eV": 2.38, "neighbours_at_the_top_Å": "O 1.81, O 2.14, Si 2.31", "next_site_eV": 0.83, "neighbours_there_Å": "O 1.84, O 1.89, Si 2.40, Si 2.44", "guest_moves_Å": 2.6, "film's_largest_move_Å": 2.5, "lesser_sites_passed": 5}], "film's_bonds_changed_at_the_end": {"broken": {"Si–O": 2}, "made": {"Si–Si": 1, "Si–O": 2}}, "lasting_change_in_the_film_eV": 0.12}}, "cell 2": {"search": "14 paths that a learned potential proposed, 407 pulls (64 of them drawing together atoms of the film that had lost a bond) and 13 bands met 171 sites and 65 converged saddles, in 15,273 force calls, of which the last 4,275 gained little or nothing.", "barrier_eV": {"r²SCAN": 2.69, "r²SCAN+rVV10": 2.67, "PBEsol": 2.53, "HSE06": 2.71, "DD-PBE0": 3.14}, "r²SCAN": {"lowest_site": {"film's_bonds_changed": {"broken": {"Si–O": 1}}, "neighbours_Å": "O 1.89, O 2.12, Si 2.30", "guest's_Bader_charge_e": 0.29, "cell's_moment_μB": 3.0, "guest's_Hirshfeld_moment_μB": 2.53, "highest_filled_level": {"over_the_film's_valence_edge_eV": 3.91, "share_on_the_guest": 0.77}, "lowest_empty_level": {"over_the_film's_valence_edge_eV": 5.5, "share_on_the_guest": 0.66}, "film's_strain_energy_eV": 5.35, "atoms_within_3.6_Å_of_the_guest_xyz": "O -1.29 -1.24 -0.62; O 1.60 1.33 0.40; Si 1.51 -1.64 0.59; O -0.20 2.86 -0.75; Si 1.37 2.79 -0.34; O 2.98 -0.89 0.81; Si 2.96 0.68 1.13; O 1.65 -2.75 -0.60; Si -2.26 -1.53 -1.85; O 1.26 -2.65 1.87; O -1.49 2.84 1.49"}, "highest_top": {"distance_from_the_lowest_site_Å": 7.5, "film's_bonds_changed_since_then": {"broken": {"Si–O": 1}, "made": {"Si–O": 1}}, "neighbours_Å": "O 1.99, O 2.24, Si 2.27, O 2.59", "guest's_Bader_charge_e": 0.26, "cell's_moment_μB": 3.0, "guest's_Hirshfeld_moment_μB": 2.54, "highest_filled_level": {"over_the_film's_valence_edge_eV": 3.89, "share_on_the_guest": 0.75}, "lowest_empty_level": {"over_the_film's_valence_edge_eV": 5.52, "share_on_the_guest": 0.7}, "film's_strain_energy_eV": 4.5, "atoms_within_3.6_Å_of_the_guest_xyz": "O -1.19 -1.45 0.68; O 1.53 -1.51 -0.65; Si -1.53 0.69 1.53; O 1.53 0.58 -2.01; O -1.19 2.25 0.77; Si -2.13 -1.83 -0.57; Si 2.57 -0.59 -1.53; O -1.14 -2.56 -1.64; O -2.89 -0.65 -1.43; O -3.08 0.32 1.11; Si 0.60 0.38 -3.37; Si 1.67 -3.08 -0.22"}, "hops": [{"top_eV": 0.66, "neighbours_at_the_top_Å": "O 1.88, Si 2.33, O 2.52", "next_site_eV": 0.27, "neighbours_there_Å": "O 1.92, O 2.20, Si 2.33, O 2.53", "guest_moves_Å": 1.5, "film's_largest_move_Å": 0.9}, {"top_eV": 2.22, "neighbours_at_the_top_Å": "O 2.01, O 2.30, Si 2.31, O 2.47, O 2.68, O 2.69", "next_site_eV": 1.37, "neighbours_there_Å": "O 1.92, O 1.97, Si 2.40, Si 2.41, O 2.58", "guest_moves_Å": 1.7, "film's_largest_move_Å": 0.9}, {"top_eV": 2.68, "neighbours_at_the_top_Å": "O 1.89, O 2.16, Si 2.35, Si 2.44, O 2.50, O 2.68", "next_site_eV": 0.76, "neighbours_there_Å": "O 1.89, O 2.17, Si 2.32", "guest_moves_Å": 2.9, "film's_largest_move_Å": 1.6, "lesser_sites_passed": 5}, {"top_eV": 1.83, "neighbours_at_the_top_Å": "O 1.97, O 2.10, Si 2.42, Si 2.45", "next_site_eV": 1.18, "neighbours_there_Å": "O 1.90, Si 2.33, O 2.44, O 2.64", "guest_moves_Å": 3.4, "film's_largest_move_Å": 1.2, "lesser_sites_passed": 4}, {"top_eV": 2.69, "top_is": "the highest point of a pull or a band, as no saddle converged", "neighbours_at_the_top_Å": "O 1.99, O 2.24, Si 2.27, O 2.59", "next_site_eV": 1.25, "neighbours_there_Å": "O 1.90, O 2.18, Si 2.33, O 2.51", "guest_moves_Å": 2.4, "film's_largest_move_Å": 1.5, "lesser_sites_passed": 2}, {"top_eV": 2.48, "neighbours_at_the_top_Å": "O 2.01, Si 2.29, O 2.43, O 2.65", "next_site_eV": 2.29, "neighbours_there_Å": "O 2.03, O 2.16, Si 2.31", "guest_moves_Å": 3.2, "film's_largest_move_Å": 1.0, "lesser_sites_passed": 2}], "film's_bonds_changed_at_the_end": {"made": {"Si–O": 1}}, "lasting_change_in_the_film_eV": 0.0}}}, "doubts": ["Some of these results are doubtful; see the notes after them."], "notes_on_the_results": {"doubts": ["The highest top in cell 2 is the highest point of a pull or a band, as no saddle converged, so it's rough."]}, "run_times": ["further relaxations at one charge, in r²SCAN at the searches' cutoff, in our DFT code, 2 runs (109 atoms): 249 to 289 s each on one H100.", "a stretch of the search for hops, in r²SCAN at the searches' cutoff, in our DFT code, 5 runs (109 atoms): 1,051 to 4,247 s each on one H100.", "searches for saddles and their ends with a learned potential, and not DFT, 4 runs (109 atoms): 471 to 655 s each on one shared H100.", "saddles from proposed paths, in r²SCAN at the searches' cutoff, in our DFT code, 2 runs (109 atoms): 716 to 794 s each on one H100.", "bands that could complete a lower chain, in r²SCAN at the searches' cutoff, in our DFT code (109 atoms): 231 s on one H100.", "single points in r²SCAN, with the search for lower states, in our DFT code, 7 runs (108 to 109 atoms): 56 to 1,100 s each on 8 vCPUs (AMD EPYC 9755).", "single points in r²SCAN, then r²SCAN+rVV10, then PBEsol, with the search for lower states, in our DFT code, 5 runs (109 atoms): 252 to 469 s each on 8 vCPUs (AMD EPYC 9755).", "single points in HSE06, then DD-PBE0, with the search for lower states, in our DFT code, 5 runs (109 atoms): 32 to 101 s each on one H100.", "relaxations of the film with the guest taken out, in r²SCAN at the searches' cutoff, in our DFT code, 2 runs (108 atoms): 205 to 287 s each on 4 vCPUs (AMD EPYC 9755)."]}